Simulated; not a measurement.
{"formula": "FeIrAl2", "space_group": "Fm-3m", "property": "magnetic moments under pressure", "method": {"name": "r²SCAN, from cells of slightly less and more volume with the shape and atoms relaxed, at 0 K", "program": "dft", "known_error": "In our tests of r²SCAN on three strongly magnetic metals, the net moment's fall with pressure was within 12% of the measured one in two of them, but three times too small in YFe₂, and in 29 crystals whose d ln m/d ln V was 1 or more, another meta-GGA found no magnetic order in half, and typically differed by a factor of two in the rest."}, "notes": ["The values leave out spin–orbit coupling.", "The remaining notes are on the crystal's structure and ground state.", "r²SCAN puts the magnetic metals Cr, Fe and Co too low in energy beside many of their compounds, so one that has been made can seem unstable, most of all where that element is among its competing phases.", "r²SCAN can give a metal moments that are too large, or that the real one lacks, and can choose the wrong order."], "values": {"log_moment_slope_with_log_volume": 5.12, "hydrostatic_bulk_modulus_GPa": 186}, "structure": {"cell": {"a": 5.88}, "sites": [["Fe", "4a", 0, 0, 0], ["Ir", "4b", 0.5, 0.5, 0.5], ["Al", "8c", 0.25, 0.25, 0.25]], "relaxed_in": "r²SCAN", "starting_structure": "a calculated one from the Open Quantum Materials Database"}, "ground_state": {"method": "r²SCAN", "program": "dft", "energy_above_hull_meV_per_atom": 40, "magnetic_order": "antiferromagnetic"}, "notes_on_the_results": {"notes": ["With 2% less and more volume (steps of 0.02 in ln V), and the shape and atoms relaxed, in the same magnetic order, the pressure changes by +3.91 and −3.54 GPa, which is a bulk modulus of 186 GPa.", "The integral of the spin density's size, which is 0.38 μB per atom, changes by −10.35% when squeezed and by +10.12% when stretched, so d ln m/d ln V is 5.12."]}, "run_times": {"this_property": ["r²SCAN relaxation in a fixed cell, 5 runs (8 atoms, 864 k-points, spin-polarised): from 8 s to 17 s (both of those: 1 step) on 16 vCPUs, summing to 69 s."]}}